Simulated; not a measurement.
{"formula": "Ni3Zn2Al", "space_group": "P-3m1", "property": "relaxed structure and formation energy", "method": {"name": "r²SCAN", "program": "dft", "known_error": "On alloys and other crystals with few anions or none in our tests, it missed measured formation enthalpies by 0.05 eV per atom and volumes by 1.5% on average. Its competing phases and elements may have used any of our builds. Put on one zero, their energies agreed within 0.13 meV per atom in nine of ten, but about one magnetic run in fifty ended in another state."}, "notes": ["A learned potential took the relaxation's first steps, and DFT finished it. No distortion of lower symmetry was looked for, except any that an order of spins or orbitals brings, so the crystal may be unstable against one.", "The hull is built from a list of measured and predicted phases of these elements, in the same method. Most of those were relaxed by a learned potential and then loosely by DFT, which in a few left the potential's cell as it was.", "In our tests the cohesive energies of 22 transition metals missed by 0.4 eV per atom on average, and a compound carries its elements' errors in proportion.", "The states at the Fermi level are averaged over about 0.1 eV.", "A label such as Ni1 counts that element's sites, in the structure's order.", "The formation energy is relative to ferromagnetic fcc Ni, hcp Zn and fcc Al."], "values": {"formation_energy_eV_per_atom": -0.385, "energy_above_hull_meV_per_atom": 11, "cohesive_energy_eV_per_atom": 3.8, "band_gap_eV": 0.0, "states_at_fermi_level_per_eV_per_atom": 0.54, "unenhanced_sommerfeld_coefficient_mJ_per_K2_per_mol_of_atoms": 1.28, "density_g_per_cm3": 7.95, "volume_Å3_per_atom": 11.62, "magnetic_order": "none", "dimensions_of_bonding": 3, "is_polar": false, "nearest_neighbours_Å": {"Ni–Al": 2.46, "Ni–Zn": 2.46}, "neighbours": {"Ni1": "6 Zn at 2.46 Å, 2 Al at 2.47 Å and 6 Ni at 2.87 Å", "Ni2": "3 Al at 2.46 Å, 5 Zn (1 at 2.47, 1 at 2.48 and 3 at 2.49 Å) and 6 Ni (3 at 2.82 and 3 at 2.87 Å)", "Zn": "8 Ni at 2.46 to 2.49 Å, 3 Zn at 2.83 Å and 3 Al at 2.86 Å", "Al": "8 Ni (6 at 2.46 and 2 at 2.47 Å) and 6 Zn at 2.86 Å"}, "lowest_mixture_of_other_formulas": [{"formula": "Ni2ZnAl", "space_group": "P4/mmm", "share_of_atoms": 0.5, "formation_energy_eV_per_atom": -0.467, "structure_is_from": "Alexandria"}, {"formula": "Ni6Zn5Al", "space_group": "P2/m", "share_of_atoms": 0.5, "formation_energy_eV_per_atom": -0.325, "structure_is_from": "Alexandria"}], "energy_above_that_mixture_meV_per_atom": 11}, "structure": {"cell": {"a": 4.035, "c": 4.947}, "sites": [["Ni", "1a", 0, 0, 0], ["Ni", "2d", "1/3", "2/3", 0.3385], ["Zn", "2d", "1/3", "2/3", 0.8371], ["Al", "1b", 0, 0, 0.5]], "relaxed_in": "r²SCAN", "before_relaxation": {"source": "a calculated one from the Alexandria database", "space_group": "P-3m1", "cell": {"a": 4.088, "c": 5.013}, "sites": [["Ni", "1a", 0, 0, 0], ["Ni", "2d", "1/3", "2/3", 0.3396], ["Zn", "2d", "1/3", "2/3", 0.8377], ["Al", "1b", 0, 0, 0.5]]}}, "notes_on_the_results": {"notes": ["Another structure of this formula, one from Alexandria in space group P4/mmm, lies 8 meV per atom below the crystal. That structure has a formation energy of −0.393 eV per atom and 11.6 Å³ per atom, and is listed with 6 atoms in its primitive cell. On its own mesh of k-points, that structure's gap is zero in r²SCAN.", "No lower state came from starting with parallel or opposed spins. The first, coarse run had moments, which died in the relaxation."]}, "run_times": {"relaxation_and_ground_state": ["The learned potential PET-OMat, first guess at the structure, which DFT may not use (6 atoms): 7 s on 4 vCPUs (AMD EPYC).", "r²SCAN single point, 12 runs: from 6 s (6 atoms, 144 k-points, spin-polarised) to 13 s (12 atoms, 243 k-points, spin-polarised, light settings) on 4 vCPUs (AMD EPYC), summing to 1.8 min.", "r²SCAN single point, 2 runs (12 atoms, 288 k-points, spin-polarised, light settings): 10 s each on 16 vCPUs (AMD EPYC).", "r²SCAN relaxation, 2 runs (6 atoms, 486 k-points, spin-polarised, 6 steps): 12 to 14 s each on 16 vCPUs (AMD EPYC).", "r²SCAN single point with band energies (6 atoms, 800 k-points, bands at 359 k-points): 15 s on 4 vCPUs (AMD EPYC).", "Together these used 21 vCPU-minutes."]}}